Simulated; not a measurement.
{"formula": "Cu3TeS3F", "space_group": "R3m", "property": "Pockels effect", "method": {"name": "r²SCAN perturbation theory for χ⁽²⁾, the Raman tensors, the Born charges and the vibrations at Γ, in a clamped cell at 0 K and at low optical frequency", "program": "The DFT code, with our own scripts for combining those by Veithen, Gonze and Ghosez's formula", "known_error": "In our tests on three crystals whose gaps in r²SCAN are under 1.5 eV, CdSe's r was 0.9 times the measured one, GaAs's 1.4 times, and CuCl's had the wrong sign."}, "notes": ["r is in Voigt's notation, with x along a and z along c. Symmetry gives the entries that aren't listed, and all change sign in the inverted crystal.", "Each largest value is over all polarisations of the light and directions of the field. The field's sense, which isn't given, is the one that makes r positive, and its parts' signs follow that.", "A field E changes the refractive index n by −n³rE/2.", "Copper's filled 3d levels lie too high in r²SCAN, which often makes the gap far too narrow, so the electrons' response may be several times too large.", "The values leave out spin–orbit coupling.", "The remaining notes are on the crystal's structure and ground state.", "r²SCAN puts Cu's and Ag's filled d levels too high, so such a compound's gap is typically 0.6 to 1.1 eV too narrow, and can close."], "structure": {"cell": {"a": 7.176, "c": 9.945}, "sites": [["Cu", "9b", 0.1592, 0.8408, 0], ["Te", "3a", 0, 0, 0.6603], ["S", "9b", 0.1719, 0.8281, 0.7723], ["F", "3a", 0, 0, 0.3532]], "relaxed_in": "r²SCAN", "starting_structure": "a calculated one from the Open Quantum Materials Database"}, "values": {"largest_r_pm_per_V": 5.04, "largest_n3r_pm_per_V": 182, "largest_n3r_over_the_permittivity_along_the_field_pm_per_V": 13.3, "of_the_largest_r": {"light_polarised": "at θ = 88° from z and φ = 30° from x", "field": "at θ = 69° from z and φ = 30° from x", "electrons_part_pm_per_V": 4.47, "ions_part_pm_per_V": 0.57, "clamped_permittivity_along_the_field": 16.3, "vibrations_that_give_most": [{"frequency_cm-1": 62, "part_pm_per_V": 0.72, "kinetic_energy": "45% on Te, 38% on Cu and 16% on S"}, {"frequency_cm-1": 299, "part_pm_per_V": -0.54, "kinetic_energy": "91% on S"}, {"frequency_cm-1": 205, "part_pm_per_V": 0.33, "kinetic_energy": "74% on F and 15% on Cu"}]}, "of_the_largest_n3r": {"light_polarised": "along a", "field": "at θ = 69° from z and φ = 90° from x", "refractive_index": 3.308, "r_pm_per_V": 5.03, "electrons_part_pm_per_V": 4.32, "ions_part_pm_per_V": 0.71, "vibrations_that_give_most": [{"frequency_cm-1": 62, "part_pm_per_V": 0.7, "kinetic_energy": "45% on Te, 38% on Cu and 16% on S"}, {"frequency_cm-1": 299, "part_pm_per_V": -0.53, "kinetic_energy": "91% on S"}]}, "of_the_largest_n3r_over_the_permittivity": {"light_polarised": "along a", "field": "at θ = 32° from z and φ = 90° from x", "refractive_index": 3.308, "r_pm_per_V": 4.03, "electrons_part_pm_per_V": 3.3, "ions_part_pm_per_V": 0.73, "clamped_permittivity_along_the_field": 10.9, "vibrations_that_give_most": [{"frequency_cm-1": 128, "part_pm_per_V": -0.42, "kinetic_energy": "82% on Cu and 14% on Te"}, {"frequency_cm-1": 62, "part_pm_per_V": 0.4, "kinetic_energy": "45% on Te, 38% on Cu and 16% on S"}]}, "r_pm_per_V": {"r22": -4.69, "r33": -3.13, "r13": 1.82, "r51": 0.28}, "electrons_parts_pm_per_V": {"r22": -4.12, "r33": -4.38, "r13": 1.31, "r51": 2.05}, "ions_parts_pm_per_V": {"r22": -0.57, "r33": 1.25, "r13": 0.51, "r51": -1.77}, "refractive_indices_for_light_polarised": {"across c": 3.308, "along c": 2.643}}, "ground_state": {"method": "r²SCAN", "program": "dft", "energy_above_hull_meV_per_atom": 91, "magnetic_order": "none"}, "notes_on_the_results": {"notes": ["The electrons' response keeps r²SCAN's own gap, which is about 0.8 eV on its k-mesh, though a mesh can miss the band edges. The cell is clamped, as above its acoustic resonances, so the part that a piezoelectric strain adds is left out."]}, "run_times": {"this_property": ["r²SCAN DFPT Raman tensors and χ⁽²⁾ with their ground state (8 atoms, 5×5×5 k-mesh, 8×8×8 k-mesh for the density and further k-points of its own for the field's response): 8.6 min on 16 vCPUs (Intel Xeon).", "r²SCAN DFPT Γ-point phonons, permittivity and Born charges with their ground state (8 atoms, 175 k-points, 432-point k-mesh for the density and further k-points of its own for the field's response): 5.2 min on 16 vCPUs (Intel Xeon).", "Together these used 3.7 vCPU-hours."]}}